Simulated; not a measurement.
{"formula": "Co3OF5", "space_group": "Pm", "property": "Bader charges", "method": {"name": "r²SCAN+U (U = 2.3 eV on Co), with Bader's analysis of the density", "program": "our DFT code", "known_error": "In our tests on over 100 crystals, our DFT code's and VASP's mean charges of an element differed by 0.01 e in the median, and by about 0.3 e at most, in perchlorates, where our DFT code's match a calculation with all the electrons."}, "notes": ["Sites are numbered by element in the order of the structure's list, and are given only where an element's atoms differ by 0.05 e or more.", "A Bader charge is not an oxidation state: in a salt it's usually smaller, and in an alloy it also counts how the atoms share the space.", "Our own script averages the atoms' charges, and gives any maximum of the density on a bond between two like atoms of a non-metal or metalloid to those atoms.", "The remaining notes are on the crystal's structure and ground state.", "In our tests on five chlorides and bromides, the gap in r²SCAN with a U was up to 1.5 eV too narrow. We have tested no fluoride, whose gap may be several eV too narrow.", "r²SCAN+U can choose the wrong magnetic order, or give one to a crystal that really has none."], "caution": "The crystal's structure or ground state is in some doubt; see the notes after the results.", "structure": {"cell": {"a": 6.542, "b": 3.142, "c": 10.365, "beta": 108.3}, "sites": [["Co", "1a", 0, 0, 0], ["Co", "1a", 0.3035, 0, 0.6453], ["Co", "1a", 0.6388, 0, 0.3224], ["Co", "1b", 0.1485, 0.5, 0.3432], ["Co", "1b", 0.4559, 0.5, 0.9868], ["Co", "1b", 0.8115, 0.5, 0.6624], ["O", "1a", 0.264, 0, 0.9943], ["O", "1b", 0.2377, 0.5, 0.5192], ["F", "1a", 0.0099, 0, 0.6679], ["F", "1a", 0.3289, 0, 0.3168], ["F", "1a", 0.6147, 0, 0.657], ["F", "1a", 0.6867, 0, 0.9958], ["F", "1a", 0.9442, 0, 0.3207], ["F", "1b", 0.0377, 0.5, 0.1356], ["F", "1b", 0.3799, 0.5, 0.784], ["F", "1b", 0.5752, 0.5, 0.1928], ["F", "1b", 0.7088, 0.5, 0.4558], ["F", "1b", 0.9018, 0.5, 0.8695]], "relaxed_in": "r²SCAN+U (U = 2.3 eV on Co)", "starting_structure": "a calculated one from the Materials Project"}, "values": {"mean_charges_e": {"Co": 1.63, "O": -1.03, "F": -0.77}, "charges_of_unlike_sites_e": {"Co1": 1.77, "Co2": 1.56, "Co3": 1.56, "Co4": 1.75, "Co5": 1.55, "Co6": 1.56}, "mean_basin_volumes_Å3": {"Co": 8.8, "O": 13.2, "F": 12.3}}, "ground_state": {"method": "r²SCAN+U", "program": "our DFT code", "energy_above_hull_meV_per_atom": 51, "magnetic_order": "ferrimagnetic"}, "notes_on_the_results": {"notes": ["The remaining notes are on the crystal's structure and ground state.", "Another structure of this formula, one from the Materials Project in space group Pmn2_1, lies 8 meV per atom below the crystal.", "Its opposed Co moments are equal, as in an antiferromagnet, and it counts as ferrimagnetic only because no symmetry relates their sites.", "Against the structure on which the magnetic orders were first compared, the lowest one's relaxation strains the crystal by up to 1.0% and shifts atoms by up to 0.09 Å."]}, "run_times": {"this_property": ["Our DFT code, r²SCAN+U single point with Bader charges (18 atoms, 200 k-points, spin-polarised): 1.9 min on 16 vCPUs (Intel Xeon)."]}}